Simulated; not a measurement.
{"formula": "Sc6As2SeS3", "space_group": "C2/m", "property": "orbital make-up of the electronic states", "method": {"name": "r²SCAN, with Löwdin's projections of the states", "program": "our DFT code", "known_error": "In our tests on 61 crystals, our DFT code and VASP agreed within 0.05 eV on a centre and 1 point on a share nine times in ten, but another choice of orbitals often changes a share by 10 to 60% of itself, and typically moves a centre by 0.1 eV, or by 0.3 for an early metal's d and 0.7 for a metal's p."}, "notes": ["Our DFT code projects the states on free atoms' orbitals, made orthogonal by Löwdin's method, and our own script averages over energy, so counts and shares are approximate.", "A shell's centre is the mean energy of the middle 80% of its filled states, over all its element's atoms, and its marks are the means around their 10% and 90% points. Its count includes its share of the bonds, so a formally empty shell has one too.", "Energies are from the Fermi level, and states are counted down to −17 eV. A shell may have gaps between its marks, so its centre is a mean and needn't be a level. Weight in a distant band can pull a mark far out, and the centre too.", "Densities of states are of both spins, and are converged to about 5%, except beside narrow peaks and in dips. Those at the Fermi level are averaged over about 0.1 eV, so beside a steep edge they take in its tail.", "The rest of the states lies in shells that aren't named, such as most elements' outer s, or in no orbital, as between the atoms. Most metals' empty p shells aren't projected on, so their neighbours' counts and shares take in part of that weight.", "The d shell of Sc is wide enough to take in part of the neighbours' states, so its weight in the filled states and at the Fermi level can be too high.", "These states are calculated without spin–orbit coupling, which would split Se 4p."], "structure": {"cell": {"a": 16.469, "b": 3.775, "c": 7.563, "beta": 103.26}, "sites": [["Sc", "4i", 0.166, 0, 0.5846], ["Sc", "4i", 0.172, 0, 0.085], ["Sc", "4i", 0.4996, 0, 0.2672], ["As", "4i", 0.3338, 0, 0.6681], ["Se", "2a", 0, 0, 0], ["S", "2c", 0, 0, 0.5], ["S", "4i", 0.335, 0, 0.1661]], "relaxed_in": "r²SCAN", "starting_structure": "a calculated one from the Alexandria database"}, "values": {"filled_shells": {"Sc 3d": {"electrons_per_atom": 1.9, "centre_eV": -3.45, "lower_mark_eV": null, "upper_mark_eV": -0.3}, "As 4s": {"electrons_per_atom": 1.6, "centre_eV": -11.69, "lower_mark_eV": -12.1, "upper_mark_eV": -10.8}, "As 4p": {"electrons_per_atom": 4.1, "centre_eV": -3.47, "lower_mark_eV": -5.4, "upper_mark_eV": -2.4}, "Se 4p": {"electrons_per_atom": 4.8, "centre_eV": -4.9, "lower_mark_eV": -6.4, "upper_mark_eV": -3.5}, "S 3p": {"electrons_per_atom": 4.8, "centre_eV": -5.59, "lower_mark_eV": -6.7, "upper_mark_eV": -4.2}}, "states_at_the_fermi_level_per_eV_per_atom": 0.42, "mean_states_per_eV_per_atom_in_ranges_from_the_fermi_level": {"−1.5 to 0 eV": 0.22, "−0.3 to 0 eV": 0.36, "0 to 0.3 eV": 0.49, "0 to 1.5 eV": 0.9}, "shares_at_the_fermi_level_percent": {"Sc 3d": 86, "As 4p": 3, "S 3p": 3, "Se 4p": 1, "the rest": 7}, "states_at_the_fermi_level_per_eV_per_atom_of_its_element": {"Sc 3d": 0.72, "As 4s": 0.003, "As 4p": 0.077, "Se 4p": 0.065, "S 3p": 0.044}}, "ground_state": {"method": "r²SCAN", "program": "our DFT code", "energy_above_hull_meV_per_atom": 18, "magnetic_order": "none"}, "notes_on_the_results": {"notes": ["Part of Sc 3d lies far down, among the s bands, which pull its lower mark down to −9.1 eV, so that isn't given as a value.", "Within 1.5 eV of the Fermi level the density of states, per eV and atom and averaged over about 0.1 eV, is highest (1.66) at the upper end of that range. Within 1.5 eV of the Fermi level it is lowest (0.054) at the lower end of that range."]}, "run_times": {"this_property": ["Our DFT code, r²SCAN single point with density of states (12 atoms, 500 k-points, 2,916-point k-mesh for the density of states): 72 s on 16 vCPUs (AMD EPYC)."]}}